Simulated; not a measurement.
{"formula": "CaTiGeO5", "space_group": "C2/c", "property": "orbital make-up of the electronic states", "method": {"name": "r²SCAN, with Löwdin's projections of the states", "program": "our DFT code", "known_error": "In our tests on 61 crystals, our DFT code and VASP agreed within 0.05 eV on a centre and 1 point on a share nine times in ten, but another choice of orbitals often changes a share by 10 to 60% of itself, and typically moves a centre by 0.1 eV, or by 0.3 for an early metal's d and 0.7 for a metal's p."}, "notes": ["Our DFT code projects the states on free atoms' orbitals, made orthogonal by Löwdin's method, and our own script averages over energy, so counts and shares are approximate.", "A shell's centre is the mean energy of the middle 80% of its filled states, over all its element's atoms, and its marks are the means around their 10% and 90% points. Its count includes its share of the bonds, so a formally empty shell has one too.", "What a shell has below the lowest energy that is counted, as in the 2s bands of N, O and F, is left out, so its count can be short.", "Energies are from the valence-band top, and states are counted down to −12 eV, or −17 for Ge 4s. A shell may have gaps between its marks, so its centre is a mean and needn't be a level. Weight in a distant band can pull a mark far out, and the centre too.", "The shares of the highest filled and the lowest empty state are means over any states that are degenerate with them. Those within 0.3 eV can differ, since a flatter band nearby can outweigh that state.", "The rest of the states lies in shells that aren't named, such as most elements' outer s, or in no orbital, as between the atoms. Most metals' empty p shells aren't projected on, so their neighbours' counts and shares take in part of that weight.", "The empty d shell of Ca is projected on for the shares, and not for the counts.", "The d shell of Ca is wide enough to take in part of the neighbours' states, so its weight in the filled states can be too high.", "The remaining notes are on the crystal's structure and ground state.", "In a wide-gap oxide of Ti, V, Nb, Ta, Mo or W, the gap in r²SCAN is typically 0 to 15% below the measured edge of absorption, by our tests."], "values": {"filled_shells": {"Ti 3d": {"electrons_per_atom": 1.9, "centre_eV": -2.96, "lower_mark_eV": -4.7, "upper_mark_eV": -1.2}, "Ge 4s": {"electrons_per_atom": 0.5, "centre_eV": -6.83, "lower_mark_eV": -7.1, "upper_mark_eV": -5.9}, "Ge 4p": {"electrons_per_atom": 1.0, "centre_eV": -4.01, "lower_mark_eV": -4.6, "upper_mark_eV": -2.1}, "O 2p": {"electrons_per_atom": 5.0, "centre_eV": -2.15, "lower_mark_eV": -4.7, "upper_mark_eV": -0.5}}, "shares_within_0.3_eV_of_the_valence_band_top_percent": {"O 2p": 94, "Ti 3d": 3, "Ca 3d": 1, "Ge 4p": 1, "the rest": 2}, "shares_within_0.3_eV_of_the_conduction_band_bottom_percent": {"Ti 3d": 86, "O 2p": 7, "Ge 4s": 3, "Ge 4p": 1, "Ca 3d": 1, "the rest": 2}, "shares_of_the_highest_filled_state_percent": {"O 2p": 94, "Ti 3d": 3, "Ca 3d": 1, "the rest": 1}, "shares_of_the_lowest_empty_state_percent": {"Ti 3d": 85, "Ge 4s": 6, "O 2p": 5, "Ca 3d": 1, "the rest": 2}}, "structure": {"cell": {"a": 6.668, "b": 8.882, "c": 7.132, "beta": 113.66}, "sites": [["Ca", "4e", 0, 0.3257, 0.25], ["Ti", "4a", 0, 0, 0], ["Ge", "4e", 0, 0.6815, 0.25], ["O", "4e", 0, 0.067, 0.25], ["O", "8f", 0.1056, 0.2087, 0.6066], ["O", "8f", 0.1901, 0.4423, 0.9212]], "relaxed_in": "r²SCAN", "starting_structure": "a calculated one from the Materials Project"}, "ground_state": {"method": "r²SCAN", "program": "our DFT code", "energy_above_hull_meV_per_atom": 0, "magnetic_order": "none"}, "run_times": {"this_property": ["Our DFT code, r²SCAN single point with density of states, 2 runs (16 atoms, 100 k-points, 1,089-point k-mesh for the density of states): 39 s each on 16 vCPUs (AMD EPYC).", "Of these, the runs added for the analysis of the shells used 10 vCPU-minutes.", "Of these, the runs added for the analysis of the band edges used 10 vCPU-minutes."]}}